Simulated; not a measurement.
{"formula": "Ba4AlIr2O10", "space_group": "Cmc2_1", "property": "electric field gradients and quadrupole couplings", "method": {"name": "r²SCAN", "program": "dft", "known_error": "These runs use the DFT code's usual PAW data, as the ground state did."}, "notes": ["The gradients are for atoms at rest. Vzz is the tensor's principal value of largest size. A coupling is the size of eQVzz/h, for the isotope's tabulated quadrupole moment Q (Stone, IAEA, INDC(NDS)-0833, 2021). A site's number counts its element's sites in the structure's order.", "Spin–orbit coupling is left out, which can move the gradients at and beside Ir. In our tests it moved some heavy elements' by next to nothing, and Bi's in Bi₂Se₃ by over half.", "The gradients are those of the magnetic state, whose order, uneven filling of the orbitals or slight distortion can give a site a gradient or an asymmetry that the structure's symmetry forbids. Where it makes a site's atoms differ, the largest is given. An NQR line leaves out the hyperfine field of that order, which would split it.", "The gradient at Ir depends on how its open d shell is filled, which spin–orbit coupling, left out here, can change. In our tests on four salts of Fe with nearly degenerate d orbitals, the splittings were mostly 1.6 to 3 times too large.", "The remaining notes are on the crystal's structure and ground state.", "r²SCAN can choose the wrong magnetic order, or give one to a crystal that really has none."], "caution": "Some of these results are doubtful; see the notes after them.", "structure": {"cell": {"a": 5.701, "b": 13.423, "c": 12.948}, "sites": [["Ba", "4a", 0, 0.0051, 0], ["Ba", "4a", 0, 0.2113, 0.2406], ["Ba", "4a", 0, 0.29, 0.522], ["Ba", "4a", 0, 0.4886, 0.7662], ["Al", "4a", 0, 0.3871, 0.0378], ["Ir", "4a", 0, 0.1313, 0.7335], ["Ir", "4a", 0, 0.246, 0.8858], ["O", "4a", 0, 0.0138, 0.2255], ["O", "4a", 0, 0.2081, 0.0322], ["O", "4a", 0, 0.2879, 0.733], ["O", "4a", 0, 0.4812, 0.5433], ["O", "8b", 0.2179, 0.3546, 0.9253], ["O", "8b", 0.2303, 0.1348, 0.8498], ["O", "8b", 0.2468, 0.3631, 0.1309]], "relaxed_in": "r²SCAN", "starting_structure": "a calculated one from the Materials Project"}, "values": {"sites": {"Ba1": {"Vzz_1e21_V_per_m2": 8.57, "asymmetry": 0.1, "isotope": "137Ba", "quadrupole_coupling_size_MHz": 48.9, "highest_NQR_line_MHz": 24.5}, "Ba2": {"Vzz_1e21_V_per_m2": 6.1, "asymmetry": 0.74, "isotope": "137Ba", "quadrupole_coupling_size_MHz": 34.8, "highest_NQR_line_MHz": 18.9}, "Ba3": {"Vzz_1e21_V_per_m2": 10.9, "asymmetry": 0.94, "isotope": "137Ba", "quadrupole_coupling_size_MHz": 62.2, "highest_NQR_line_MHz": 35.4}, "Ba4": {"Vzz_1e21_V_per_m2": 1.38, "asymmetry": 0.07, "isotope": "137Ba", "quadrupole_coupling_size_MHz": 7.88, "highest_NQR_line_MHz": 3.95}, "Al": {"Vzz_1e21_V_per_m2": -1.0, "asymmetry": 0.44, "isotope": "27Al", "quadrupole_coupling_size_MHz": 3.56, "highest_NQR_line_MHz": 1.03}, "Ir1": {"Vzz_1e21_V_per_m2": 34.4, "asymmetry": 0.66, "Vzz_axis": "at 76° to its shortest bond (to O)", "isotope": "191Ir", "quadrupole_coupling_size_MHz": 678, "highest_NQR_line_MHz": 362}, "Ir2": {"Vzz_1e21_V_per_m2": 31.1, "asymmetry": 0.68, "Vzz_axis": "at 55° to its shortest bond (to O)", "isotope": "191Ir", "quadrupole_coupling_size_MHz": 614, "highest_NQR_line_MHz": 330}, "O1": {"Vzz_1e21_V_per_m2": 10.7, "asymmetry": 0.67, "isotope": "17O", "quadrupole_coupling_size_MHz": 6.65, "highest_NQR_line_MHz": 1.86}, "O2": {"Vzz_1e21_V_per_m2": 10.1, "asymmetry": 0.62, "isotope": "17O", "quadrupole_coupling_size_MHz": 6.25, "highest_NQR_line_MHz": 1.76}, "O3": {"Vzz_1e21_V_per_m2": -10.6, "asymmetry": 0.18, "isotope": "17O", "quadrupole_coupling_size_MHz": 6.57, "highest_NQR_line_MHz": 1.96}, "O4": {"Vzz_1e21_V_per_m2": 1.42, "asymmetry": 0.57, "isotope": "17O", "quadrupole_coupling_size_MHz": 0.88, "highest_NQR_line_MHz": 0.25}, "O5": {"Vzz_1e21_V_per_m2": 9.63, "asymmetry": 0.68, "isotope": "17O", "quadrupole_coupling_size_MHz": 5.96, "highest_NQR_line_MHz": 1.66}, "O6": {"Vzz_1e21_V_per_m2": -8.68, "asymmetry": 0.15, "isotope": "17O", "quadrupole_coupling_size_MHz": 5.37, "highest_NQR_line_MHz": 1.6}, "O7": {"Vzz_1e21_V_per_m2": 9.84, "asymmetry": 0.38, "isotope": "17O", "quadrupole_coupling_size_MHz": 6.09, "highest_NQR_line_MHz": 1.78}}}, "ground_state": {"method": "r²SCAN", "program": "dft", "energy_above_hull_meV_per_atom": 20, "magnetic_order": "antiferromagnetic"}, "notes_on_the_results": {"notes": ["By Löwdin's projections in the DFT code, Ir1's d orbitals hold 6.90 electrons, and dxy + dx²−y² − (dxz + dyz)/2 − dz² is +0.43, with z along the axis of Vzz; Ir2's d orbitals hold 7.04 electrons, and dxy + dx²−y² − (dxz + dyz)/2 − dz² is +0.53, with z along the axis of Vzz. These counts move charge from anions to cations, so they compare only between sites with like neighbours, and to about 0.03 electron. A positive imbalance makes Vzz more positive, but uneven p orbitals, which aren't counted, often outweigh it.", "The gradient at Ir1 and Ir2 is less sure than the known error says.", "Where the asymmetry is near 1, Vzz's sign and axis say little.", "The remaining notes are on the crystal's structure and ground state.", "In r²SCAN, a gap as narrow as this crystal's is often half the real one, or less.", "We don't give the band gap with spin–orbit coupling, which is in doubt."]}, "run_times": {"this_property": ["r²SCAN single point with electric field gradients (68 atoms, 96 k-points, spin-polarised): 8.7 min on 16 vCPUs (Intel Xeon).", "r²SCAN single point (68 atoms, 96 k-points, spin-polarised): 16 min on 16 vCPUs (Intel Xeon).", "Together these used 6.7 vCPU-hours."]}}